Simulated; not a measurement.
{"formula": "CsLiPaS3", "space_group": "Cmcm", "property": "band gap", "method": {"name": "HSE06, without phonons or spin–orbit coupling", "program": "dft", "known_error": "We have no test on such magnets, and in our tests on four magnetic dioxides of actinides HSE06 missed the measured gap by 0.3 eV on average."}, "notes": ["Whether the gap is direct is judged in the zone of the magnetic cell, which is twice as large as the crystal's primitive cell and folds its bands.", "Spin–orbit coupling, which is left out, splits a partly filled f shell, and may change this gap markedly.", "The remaining notes are on the crystal's structure and ground state.", "Few compounds of Pa have been made, so a missing competing phase is likelier than usual.", "A partly filled 5f shell has several states in r²SCAN, and a calculation can end in one that is up to 0.1 eV per atom above the lowest, with another gap and another ranking of the magnetic orders.", "r²SCAN puts the filled 5f levels of protactinium too high and the empty ones too low, so the real gap may be much wider than r²SCAN's.", "r²SCAN+rVV10 can choose the wrong magnetic order, or give one to a crystal that really has none."], "caution": "The crystal's structure or ground state is in some doubt; see the notes after the results.", "values": {"band_gap_eV": 2.31, "gap_type": "direct", "least_direct_gap_eV": 2.31, "band_gap_with_spin_orbit_eV": null}, "structure": {"cell": {"a": 4.138, "b": 14.839, "c": 10.675}, "sites": [["Cs", "4c", 0, 0.2618, 0.25], ["Li", "4c", 0, 0.5406, 0.25], ["Pa", "4a", 0, 0, 0], ["S", "4c", 0, 0.9548, 0.25], ["S", "8f", 0, 0.3836, 0.5504]], "relaxed_in": "r²SCAN+rVV10", "starting_structure": "a calculated one from the Open Quantum Materials Database"}, "ground_state": {"method": "r²SCAN+rVV10", "program": "dft", "energy_above_hull_meV_per_atom": 0, "band_gap_eV": 0.82, "band_gap_with_spin_orbit_eV": 0.67, "magnetic_order": "antiferromagnetic", "kind_of_order_is_decided_in_this_method": false}, "notes_on_the_results": {"notes": ["HSE06 with spin–orbit coupling isn't set up here for magnets. The change that the coupling makes in r²SCAN+rVV10 would leave a gap of 2.16 eV, but what it does to this partly filled shell there needn't hold in HSE06.", "The remaining notes are on the crystal's structure and ground state.", "The ground state's moments on protactinium are the spins alone, without the orbital moments that spin–orbit coupling brings. The real moments on protactinium, and their order, may be quite different, or they may vanish.", "The magnetic order is undecided, since the states that were compared may fill their orbitals differently."]}, "run_times": {"this_property": ["HSE06 single point with band energies, 2 runs (24 atoms, 12 k-points, bands at 8 k-points, spin-polarised): 8.1 to 10 min each on 32 vCPUs (Intel Xeon).", "PBEsol+U single point, 2 runs (24 atoms, 4 k-points, spin-polarised): 37 s to 4.7 min each on 4 vCPUs (Intel Xeon).", "PBEsol+U search for the lowest filling of the orbitals (24 atoms, 4 k-points, spin-polarised, light settings): 5.8 min on 4 vCPUs (Intel Xeon).", "Together these used 10 vCPU-hours."]}}